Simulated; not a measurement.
{"material": "amorphous Hf₀.₅Mg₀.₅O₁.₂₉N₀.₁₄ on GaN", "family": "amorphous insulators on GaN and silicon carbide", "design": {"channel": "GaN", "host": "Mg", "guest": "Hf", "share": 0.5, "nitrogen": 0.1}, "what": "one periodic stack of amorphous Hf₀.₅Mg₀.₅O₁.₂₉N₀.₁₄ and GaN(0001), with two interfaces", "formula": "Ga120Hf24Mg24H18N128O69", "method": "Quenched from the melt with the learned potential PET-MAD, and partly relaxed in r²SCAN with the channel's inner planes held. The barriers use this stack's line-up, HSE06 edges for the channel, and dielectric-dependent PBE0 edges for the vibrating glass. The channel is two mirrored halves, whose backs are capped with hydrogen and face each other across a gap.", "check_against_measurements": {"summary": "Barriers for holes were compared with 18 photoemission values from three groups, mostly of simple oxides on GaN. A change of insulator within one group's values was 0.63 eV off, against 1.03 eV for predicting no change, but among the metal oxides alone it was hardly better than predicting no change. Barriers for electrons failed the same check (1.6 eV off, no better than no change), and oxynitrides, the interface's own dipole and the other properties are unchecked.", "properties": {"barrier for holes": {"bar": "missed, with an error in a change of 0.63 eV, where 0.5 was allowed and predicting no change gives 1.03", "least_change_taken_as_resolved": "0.65 eV"}}, "failed": {"barrier for electrons": "an error in a change of 1.63 eV, against a bar of 0.50 and 1.60 for predicting no change"}}, "known_limit": "Against 12 measured cases on GaN and SiC, ten of this method's conduction edges were within about 0.8 eV, as often high as low. MgO's was about 3 eV too low, and that of an oxide of Al and Ti 1.5 eV too high. So a change in the barrier for electrons between insulators was no better than predicting none.", "caveats": ["By our own rule, a cell is partly crystallised if its cations' strongest Bragg peak is over half a perfect crystal's. Glassy ones have 0.15 to 0.4 of it, and some lie between.", "The hybrid's gaps of these glasses can miss those of real films by about 2 eV either way. Silica's is 9.9 eV against a measured 8.9 (Afanas'ev and Stesmans, 2000), and MgO's barriers on GaN are 2.3 eV for holes and 0.1 for electrons, against a measured 1.2 and 2.8 (Supardan and colleagues, 2019)."], "why_null": "On GaN, this method put the conduction edge about 3 eV too low for MgO, and 1.5 eV too high for an oxide of Al and Ti, so it gives no barrier for electrons for insulators like those.", "against_photoemission": "This very pair wasn't compared. In the check's HfO₂ on GaN, the barrier for holes is 0.31 eV above the median of 2 series of measurements (whose values span 1.3 eV). In the check's MgO on GaN, the insulator's conduction edge over the channel's valence edge is 2.91 eV below one group's measured value, and the barrier for holes is 1.12 eV above one group's measured value. Nitrogen moves the valence edge, and this design may miss by another amount.", "quench_ps": 13.8, "partly_crystallised": false, "strongest_bragg_peak_of_the_cations": 0.377, "barriers_ev": {"electrons": null, "holes": 0.541}, "r2scan_gap_at_one_k_point_ev": 2.056, "largest_force_left_ev_angstrom": 0.078, "structure_from_learned_potential": {"lattice_angstrom": [[9.567, 5.524, 0.0], [-9.567, 5.524, 0.0], [0.0, 0.0, 44.783]], "sites_fractional": [["Ga", 0.0054, 0.5026, 0.6273], ["Ga", 0.1709, 0.8368, 0.6253], ["Ga", 0.0032, 0.0009, 0.6248], ["Ga", 0.171, 0.3404, 0.6272], ["Ga", 0.3389, 0.6719, 0.6288], ["Ga", 0.3379, 0.1711, 0.6241], ["Ga", 0.5019, 0.502, 0.6248], ["Ga", 0.6702, 0.837, 0.6258], ["Ga", 0.5051, 0.0013, 0.6279], ["Ga", 0.672, 0.3371, 0.627], ["Ga", 0.838, 0.6674, 0.6255], ["Ga", 0.8409, 0.1716, 0.6261], ["N", 0.1722, 0.6697, 0.6129], ["N", 0.3399, 0.0037, 0.6123], ["N", 0.1697, 0.1696, 0.6119], ["N", 0.3385, 0.5071, 0.6121], ["N", 0.5038, 0.8363, 0.6128], ["N", 0.5055, 0.337, 0.6117], ["N", 0.6709, 0.67, 0.6123], ["N", 0.8363, 0.0022, 0.612], ["N", 0.6703, 0.1684, 0.6133], ["N", 0.838, 0.5016, 0.6123], ["N", 0.003, 0.8343, 0.6115], ["N", 0.0031, 0.3371, 0.6115], ["Ga", 0.1675, 0.6664, 0.569], ["Ga", 0.3346, 0.0002, 0.5684], ["Ga", 0.1669, 0.1676, 0.5683], ["Ga", 0.3334, 0.5011, 0.5687], ["Ga", 0.4997, 0.8333, 0.5689], ["Ga", 0.5012, 0.334, 0.5681], ["Ga", 0.6673, 0.6672, 0.5684], ["Ga", 0.8335, 0.0005, 0.5682], ["Ga", 0.6669, 0.1667, 0.5691], ["Ga", 0.8342, 0.4998, 0.5686], ["Ga", 0.0004, 0.8333, 0.568], ["Ga", 0.0005, 0.334, 0.5685], ["N", 0.0, 0.5, 0.5542], ["N", 0.1667, 0.8333, 0.5542], ["N", 0.0, 0.0, 0.5542], ["N", 0.1667, 0.3333, 0.5542], ["N", 0.3333, 0.6667, 0.5542], ["N", 0.3333, 0.1667, 0.5542], ["N", 0.5, 0.5, 0.5542], ["N", 0.6667, 0.8333, 0.5542], ["N", 0.5, 0.0, 0.5542], ["N", 0.6667, 0.3333, 0.5542], ["N", 0.8333, 0.6667, 0.5542], ["N", 0.8333, 0.1667, 0.5542], ["Ga", 0.0, 0.5, 0.5105], ["Ga", 0.1667, 0.8333, 0.5105], ["Ga", 0.0, 0.0, 0.5105], ["Ga", 0.1667, 0.3333, 0.5105], ["Ga", 0.3333, 0.6667, 0.5105], ["Ga", 0.3333, 0.1667, 0.5105], ["Ga", 0.5, 0.5, 0.5105], ["Ga", 0.6667, 0.8333, 0.5105], ["Ga", 0.5, 0.0, 0.5105], ["Ga", 0.6667, 0.3333, 0.5105], ["Ga", 0.8333, 0.6667, 0.5105], ["Ga", 0.8333, 0.1667, 0.5105], ["N", 0.1667, 0.6667, 0.4962], ["N", 0.3333, 1.0, 0.4962], ["N", 0.1667, 0.1667, 0.4962], ["N", 0.3333, 0.5, 0.4962], ["N", 0.5, 0.8333, 0.4962], ["N", 0.5, 0.3333, 0.4962], ["N", 0.6667, 0.6667, 0.4962], ["N", 0.8333, 1.0, 0.4962], ["N", 0.6667, 0.1667, 0.4962], ["N", 0.8333, 0.5, 0.4962], ["N", 0.0, 0.8333, 0.4962], ["N", 1.0, 0.3333, 0.4962], ["Ga", 0.1667, 0.6667, 0.4525], ["Ga", 0.3333, 1.0, 0.4525], ["Ga", 0.1667, 0.1667, 0.4525], ["Ga", 0.3333, 0.5, 0.4525], ["Ga", 0.5, 0.8333, 0.4525], ["Ga", 0.5, 0.3333, 0.4525], ["Ga", 0.6667, 0.6667, 0.4525], ["Ga", 0.8333, 1.0, 0.4525], ["Ga", 0.6667, 0.1667, 0.4525], ["Ga", 0.8333, 0.5, 0.4525], ["Ga", 0.0, 0.8333, 0.4525], ["Ga", 1.0, 0.3333, 0.4525], ["N", 0.0, 0.5, 0.4383], ["N", 0.1667, 0.8333, 0.4383], ["N", 0.0, 0.0, 0.4383], ["N", 0.1667, 0.3333, 0.4383], ["N", 0.3333, 0.6667, 0.4383], ["N", 0.3333, 0.1667, 0.4383], ["N", 0.5, 0.5, 0.4383], ["N", 0.6667, 0.8333, 0.4383], ["N", 0.5, 0.0, 0.4383], ["N", 0.6667, 0.3333, 0.4383], ["N", 0.8333, 0.6667, 0.4383], ["N", 0.8333, 0.1667, 0.4383], ["Ga", 0.0, 0.5, 0.3945], ["Ga", 0.1667, 0.8333, 0.3945], ["Ga", 0.0, 0.0, 0.3945], ["Ga", 0.1667, 0.3333, 0.3945], ["Ga", 0.3333, 0.6667, 0.3945], ["Ga", 0.3333, 0.1667, 0.3945], ["Ga", 0.5, 0.5, 0.3945], ["Ga", 0.6667, 0.8333, 0.3945], ["Ga", 0.5, 0.0, 0.3945], ["Ga", 0.6667, 0.3333, 0.3945], ["Ga", 0.8333, 0.6667, 0.3945], ["Ga", 0.8333, 0.1667, 0.3945], ["N", 0.1667, 0.6667, 0.3803], ["N", 0.3333, 1.0, 0.3803], ["N", 0.1667, 0.1667, 0.3803], ["N", 0.3333, 0.5, 0.3803], ["N", 0.5, 0.8333, 0.3803], ["N", 0.5, 0.3333, 0.3803], ["N", 0.6667, 0.6667, 0.3803], ["N", 0.8333, 1.0, 0.3803], ["N", 0.6667, 0.1667, 0.3803], ["N", 0.8333, 0.5, 0.3803], ["N", 0.0, 0.8333, 0.3803], ["N", 1.0, 0.3333, 0.3803], ["H", 0.3333, 1.0, 0.3575], ["H", 0.1667, 0.1667, 0.3575], ["H", 0.3333, 0.5, 0.3575], ["H", 0.5, 0.8333, 0.3575], ["H", 0.6667, 0.6667, 0.3575], ["H", 0.6667, 0.1667, 0.3575], ["H", 0.8333, 0.5, 0.3575], ["H", 0.0, 0.8333, 0.3575], ["H", 1.0, 0.3333, 0.3575], ["Ga", 0.0021, 0.4981, 0.0011], ["Ga", 0.1655, 0.8316, 0.0], ["Ga", 0.9987, 0.9946, 0.9987], ["Ga", 0.1688, 0.3311, 0.0002], ["Ga", 0.3346, 0.6646, 1.0], ["Ga", 0.3381, 0.1668, 0.0007], ["Ga", 0.4999, 0.497, 0.0008], ["Ga", 0.6679, 0.8303, 0.0012], ["Ga", 0.5003, 0.9968, 0.0005], ["Ga", 0.6669, 0.3295, 0.0012], ["Ga", 0.8351, 0.6655, 0.0008], ["Ga", 0.8343, 0.1623, 0.001], ["N", 0.1686, 0.6657, 0.014], ["N", 0.3326, 0.997, 0.0143], ["N", 0.1674, 0.1641, 0.0137], ["N", 0.3334, 0.4984, 0.0141], ["N", 0.4989, 0.8294, 0.0146], ["N", 0.5027, 0.3334, 0.0151], ["N", 0.667, 0.6617, 0.0149], ["N", 0.8351, 0.9976, 0.0153], ["N", 0.6677, 0.1634, 0.0147], ["N", 0.8352, 0.4981, 0.0143], ["N", 0.0004, 0.8306, 0.0146], ["N", 0.0022, 0.3313, 0.0141], ["Ga", 0.1674, 0.6671, 0.058], ["Ga", 0.3332, 0.9996, 0.058], ["Ga", 0.1664, 0.1659, 0.0576], ["Ga", 0.3334, 0.4999, 0.0581], ["Ga", 0.4999, 0.8329, 0.0581], ["Ga", 0.5003, 0.3334, 0.0584], ["Ga", 0.6669, 0.6661, 0.0583], ["Ga", 0.834, 0.9997, 0.0582], ["Ga", 0.6668, 0.166, 0.0583], ["Ga", 0.8336, 0.5, 0.0581], ["Ga", 0.0002, 0.8335, 0.0581], ["Ga", 0.0003, 0.3328, 0.0581], ["N", 0.0, 0.5, 0.0723], ["N", 0.1667, 0.8333, 0.0723], ["N", 0.0, 0.0, 0.0723], ["N", 0.1667, 0.3333, 0.0723], ["N", 0.3333, 0.6667, 0.0723], ["N", 0.3333, 0.1667, 0.0723], ["N", 0.5, 0.5, 0.0723], ["N", 0.6667, 0.8333, 0.0723], ["N", 0.5, 0.0, 0.0723], ["N", 0.6667, 0.3333, 0.0723], ["N", 0.8333, 0.6667, 0.0723], ["N", 0.8333, 0.1667, 0.0723], ["Ga", 0.0, 0.5, 0.116], ["Ga", 0.1667, 0.8333, 0.116], ["Ga", 0.0, 0.0, 0.116], ["Ga", 0.1667, 0.3333, 0.116], ["Ga", 0.3333, 0.6667, 0.116], ["Ga", 0.3333, 0.1667, 0.116], ["Ga", 0.5, 0.5, 0.116], ["Ga", 0.6667, 0.8333, 0.116], ["Ga", 0.5, 0.0, 0.116], ["Ga", 0.6667, 0.3333, 0.116], ["Ga", 0.8333, 0.6667, 0.116], ["Ga", 0.8333, 0.1667, 0.116], ["N", 0.1667, 0.6667, 0.1303], ["N", 0.3333, 1.0, 0.1303], ["N", 0.1667, 0.1667, 0.1303], ["N", 0.3333, 0.5, 0.1303], ["N", 0.5, 0.8333, 0.1303], ["N", 0.5, 0.3333, 0.1303], ["N", 0.6667, 0.6667, 0.1303], ["N", 0.8333, 1.0, 0.1303], ["N", 0.6667, 0.1667, 0.1303], ["N", 0.8333, 0.5, 0.1303], ["N", 0.0, 0.8333, 0.1303], ["N", 1.0, 0.3333, 0.1303], ["Ga", 0.1667, 0.6667, 0.174], ["Ga", 0.3333, 1.0, 0.174], ["Ga", 0.1667, 0.1667, 0.174], ["Ga", 0.3333, 0.5, 0.174], ["Ga", 0.5, 0.8333, 0.174], ["Ga", 0.5, 0.3333, 0.174], ["Ga", 0.6667, 0.6667, 0.174], ["Ga", 0.8333, 1.0, 0.174], ["Ga", 0.6667, 0.1667, 0.174], ["Ga", 0.8333, 0.5, 0.174], ["Ga", 0.0, 0.8333, 0.174], ["Ga", 1.0, 0.3333, 0.174], ["N", 0.0, 0.5, 0.1883], ["N", 0.1667, 0.8333, 0.1883], ["N", 0.0, 0.0, 0.1883], ["N", 0.1667, 0.3333, 0.1883], ["N", 0.3333, 0.6667, 0.1883], ["N", 0.3333, 0.1667, 0.1883], ["N", 0.5, 0.5, 0.1883], ["N", 0.6667, 0.8333, 0.1883], ["N", 0.5, 0.0, 0.1883], ["N", 0.6667, 0.3333, 0.1883], ["N", 0.8333, 0.6667, 0.1883], ["N", 0.8333, 0.1667, 0.1883], ["Ga", 0.0, 0.5, 0.232], ["Ga", 0.1667, 0.8333, 0.232], ["Ga", 0.0, 0.0, 0.232], ["Ga", 0.1667, 0.3333, 0.232], ["Ga", 0.3333, 0.6667, 0.232], ["Ga", 0.3333, 0.1667, 0.232], ["Ga", 0.5, 0.5, 0.232], ["Ga", 0.6667, 0.8333, 0.232], ["Ga", 0.5, 0.0, 0.232], ["Ga", 0.6667, 0.3333, 0.232], ["Ga", 0.8333, 0.6667, 0.232], ["Ga", 0.8333, 0.1667, 0.232], ["N", 0.1667, 0.6667, 0.2463], ["N", 0.3333, 1.0, 0.2463], ["N", 0.1667, 0.1667, 0.2463], ["N", 0.3333, 0.5, 0.2463], ["N", 0.5, 0.8333, 0.2463], ["N", 0.5, 0.3333, 0.2463], ["N", 0.6667, 0.6667, 0.2463], ["N", 0.8333, 1.0, 0.2463], ["N", 0.6667, 0.1667, 0.2463], ["N", 0.8333, 0.5, 0.2463], ["N", 0.0, 0.8333, 0.2463], ["N", 1.0, 0.3333, 0.2463], ["H", 0.3333, 1.0, 0.2691], ["H", 0.1667, 0.1667, 0.2691], ["H", 0.3333, 0.5, 0.2691], ["H", 0.5, 0.8333, 0.2691], ["H", 0.6667, 0.6667, 0.2691], ["H", 0.6667, 0.1667, 0.2691], ["H", 0.8333, 0.5, 0.2691], ["H", 0.0, 0.8333, 0.2691], ["H", 1.0, 0.3333, 0.2691], ["O", 0.0117, 0.5083, 0.6688], ["Mg", 0.3351, 0.508, 0.6901], ["Mg", 0.9984, 0.3231, 0.9374], ["O", 0.3704, 0.0427, 0.7841], ["O", 0.8408, 0.1613, 0.9592], ["Mg", 0.8634, 0.8163, 0.858], ["Hf", 0.336, 0.0095, 0.6923], ["O", 0.887, 0.344, 0.855], ["O", 0.5132, 0.1522, 0.9078], ["N", 0.9967, 0.9862, 0.9567], ["Hf", 0.059, 0.3382, 0.8688], ["Hf", 0.137, 0.0772, 0.8753], ["Mg", 0.0061, 0.8347, 0.6895], ["O", 0.3087, 0.842, 0.91], ["O", 0.4933, 0.8401, 0.7525], ["Hf", 0.6936, 0.0019, 0.7614], ["Hf", 0.4957, 0.8362, 0.7047], ["O", 0.6772, 0.8404, 0.6687], ["Hf", 0.3377, 0.4855, 0.9288], ["O", 0.7915, 0.9054, 0.7785], ["Mg", 0.0905, 0.7286, 0.8057], ["N", 0.6901, 0.0137, 0.7164], ["O", 0.9824, 0.2162, 0.8307], ["O", 0.3509, 0.6878, 0.6707], ["O", 0.3272, 0.6568, 0.9567], ["O", 0.5028, 0.1709, 0.7131], ["O", 0.0015, 0.9961, 0.6666], ["O", 0.0245, 0.1672, 0.7153], ["O", 0.012, 0.6928, 0.7159], ["O", 0.3674, 0.5099, 0.7765], ["Hf", 0.3849, 0.861, 0.7889], ["Mg", 0.1663, 0.6752, 0.6914], ["O", 0.6586, 0.5098, 0.7163], ["O", 0.1936, 0.0328, 0.9157], ["O", 0.501, 0.6616, 0.9114], ["O", 0.7222, 0.3237, 0.798], ["O", 0.835, 0.6585, 0.9583], ["Mg", 0.6314, 0.8303, 0.8846], ["O", 0.4715, 0.8342, 0.8678], ["Hf", 0.0078, 0.8428, 0.9253], ["Hf", 0.2211, 0.0527, 0.8088], ["O", 0.1755, 0.85, 0.6666], ["N", 0.2774, 0.844, 0.831], ["O", 0.4886, 0.494, 0.9584], ["Hf", 0.0223, 0.3533, 0.6963], ["O", 0.7192, 0.8634, 0.8434], ["Mg", 0.2232, 0.5567, 0.7587], ["O", 0.0319, 0.8663, 0.8802], ["O", 0.591, 0.0335, 0.7961], ["O", 0.2045, 0.7198, 0.771], ["Hf", 0.679, 0.6719, 0.6907], ["Hf", 0.2472, 0.3807, 0.808], ["O", 0.1822, 0.5162, 0.717], ["Hf", 0.3826, 0.9594, 0.8703], ["Mg", 0.1453, 0.828, 0.7442], ["Mg", 0.6606, 0.1461, 0.9359], ["O", 0.8286, 0.3182, 0.9133], ["O", 0.1614, 0.4855, 0.9089], ["Hf", 0.9539, 0.0704, 0.8015], ["O", 0.3724, 0.3521, 0.9041], ["Hf", 0.8237, 0.9835, 0.9364], ["O", 0.1825, 0.0134, 0.7177], ["N", 0.8084, 0.8222, 0.9078], ["Hf", 0.4282, 0.336, 0.8582], ["Mg", 0.696, 0.257, 0.877], ["O", 0.0549, 0.8632, 0.7811], ["Hf", 0.6095, 0.6749, 0.8131], ["Mg", 0.6853, 0.1841, 0.6934], ["Mg", 0.7685, 0.4942, 0.8244], ["Mg", 0.1902, 0.1798, 0.7412], ["Hf", 0.8269, 0.4782, 0.9334], ["N", 0.3154, 0.1026, 0.8551], ["O", 0.3515, 0.1773, 0.9599], ["O", 0.7574, 0.6542, 0.8341], ["Mg", 0.3489, 0.0146, 0.9373], ["O", 0.5102, 0.6591, 0.7145], ["O", 0.5109, 0.5039, 0.667], ["O", 0.8591, 0.1707, 0.7799], ["O", 0.9537, 0.5448, 0.812], ["Mg", 0.5037, 0.837, 0.9382], ["O", 0.8499, 0.3416, 0.7134], ["Hf", 0.851, 0.0129, 0.6941], ["O", 0.6136, 0.3479, 0.85], ["O", 0.4015, 0.2676, 0.8111], ["Mg", 0.1756, 0.1598, 0.9434], ["O", 0.0334, 0.1817, 0.9007], ["O", 0.8483, 0.1683, 0.668], ["O", 0.1588, 0.8203, 0.9578], ["O", 0.0071, 0.4968, 0.9589], ["O", 0.4539, 0.5083, 0.8357], ["O", 0.6671, 0.9872, 0.9124], ["O", 0.8372, 0.6689, 0.6674], ["O", 0.2134, 0.2756, 0.8532], ["Mg", 0.8513, 0.7765, 0.7601], ["Mg", 0.1663, 0.1737, 0.6816], ["Hf", 0.9205, 0.3512, 0.8077], ["O", 0.1931, 0.491, 0.842], ["Mg", 0.5047, 0.5212, 0.7476], ["N", 0.1712, 0.3475, 0.6679], ["O", 0.6705, 0.326, 0.96], ["O", 0.6655, 0.6259, 0.775], ["O", 0.6707, 0.4881, 0.9137], ["O", 0.6699, 0.3404, 0.6684], ["Hf", 0.1701, 0.6681, 0.9313], ["Hf", 0.5096, 0.3376, 0.6945], ["Hf", 0.6688, 0.6609, 0.9341], ["O", 0.1031, 0.4144, 0.7866], ["O", 0.3182, 0.8455, 0.7155], ["O", 0.342, 0.1776, 0.6667], ["O", 0.4964, 0.9923, 0.9596], ["O", 0.5749, 0.095, 0.8501], ["N", 0.6698, 0.8218, 0.9599], ["N", 0.1503, 0.1717, 0.7856], ["Hf", 0.5414, 0.1884, 0.8133], ["O", 0.8372, 0.8327, 0.7159], ["O", 0.9947, 0.6475, 0.9132], ["Mg", 0.6042, 0.9439, 0.8345], ["O", 0.5026, 0.9961, 0.6703], ["Mg", 0.5048, 0.3109, 0.9321], ["Mg", 0.8573, 0.5132, 0.6966], ["Mg", 0.3291, 0.686, 0.8437], ["O", 0.3586, 0.3432, 0.7206], ["O", 0.1767, 0.3345, 0.9573], ["O", 0.03, 0.9916, 0.834], ["O", 0.4751, 0.7615, 0.8112]]}, "structure_after_r2scan": {"lattice_angstrom": [[9.567, 5.524, 0.0], [-9.567, 5.524, 0.0], [0.0, 0.0, 44.783]], "sites_fractional": [["Ga", 0.0027, 0.5018, 0.6271], ["Ga", 0.1685, 0.8363, 0.6253], ["Ga", 0.0006, 0.0004, 0.6249], ["Ga", 0.1681, 0.3393, 0.6274], ["Ga", 0.3367, 0.6712, 0.6288], ["Ga", 0.3354, 0.1704, 0.6242], ["Ga", 0.4997, 0.5015, 0.6252], ["Ga", 0.668, 0.8363, 0.626], ["Ga", 0.5023, 0.0007, 0.628], ["Ga", 0.6692, 0.3365, 0.6271], ["Ga", 0.8348, 0.6669, 0.6256], ["Ga", 0.8382, 0.1707, 0.6262], ["N", 0.1701, 0.6692, 0.6128], ["N", 0.3377, 0.0033, 0.6122], ["N", 0.1675, 0.1686, 0.6118], ["N", 0.3365, 0.5065, 0.6121], ["N", 0.5019, 0.8361, 0.6128], ["N", 0.503, 0.3365, 0.6117], ["N", 0.6683, 0.6694, 0.6122], ["N", 0.834, 0.0017, 0.6119], ["N", 0.668, 0.168, 0.6133], ["N", 0.8355, 0.5012, 0.6123], ["N", 0.0005, 0.8337, 0.6115], ["N", 0.0004, 0.3364, 0.6115], ["Ga", 0.1673, 0.6663, 0.5691], ["Ga", 0.3344, 0.0003, 0.5686], ["Ga", 0.1667, 0.1675, 0.5685], ["Ga", 0.3333, 0.5011, 0.5689], ["Ga", 0.4996, 0.8333, 0.5691], ["Ga", 0.5009, 0.334, 0.5683], ["Ga", 0.6669, 0.6672, 0.5685], ["Ga", 0.8332, 0.0004, 0.5684], ["Ga", 0.6666, 0.1666, 0.5693], ["Ga", 0.8339, 0.4999, 0.5688], ["Ga", 0.0, 0.8333, 0.5682], ["Ga", 0.0002, 0.3339, 0.5686], ["N", 0.0, 0.5, 0.5542], ["N", 0.1667, 0.8333, 0.5542], ["N", 0.0, 0.0, 0.5542], ["N", 0.1667, 0.3333, 0.5542], ["N", 0.3333, 0.6667, 0.5542], ["N", 0.3333, 0.1667, 0.5542], ["N", 0.5, 0.5, 0.5542], ["N", 0.6667, 0.8333, 0.5542], ["N", 0.5, 0.0, 0.5542], ["N", 0.6667, 0.3333, 0.5542], ["N", 0.8333, 0.6667, 0.5542], ["N", 0.8333, 0.1667, 0.5542], ["Ga", 0.0, 0.5, 0.5105], ["Ga", 0.1667, 0.8333, 0.5105], ["Ga", 0.0, 0.0, 0.5105], ["Ga", 0.1667, 0.3333, 0.5105], ["Ga", 0.3333, 0.6667, 0.5105], ["Ga", 0.3333, 0.1667, 0.5105], ["Ga", 0.5, 0.5, 0.5105], ["Ga", 0.6667, 0.8333, 0.5105], ["Ga", 0.5, 0.0, 0.5105], ["Ga", 0.6667, 0.3333, 0.5105], ["Ga", 0.8333, 0.6667, 0.5105], ["Ga", 0.8333, 0.1667, 0.5105], ["N", 0.1667, 0.6667, 0.4962], ["N", 0.3333, 1.0, 0.4962], ["N", 0.1667, 0.1667, 0.4962], ["N", 0.3333, 0.5, 0.4962], ["N", 0.5, 0.8333, 0.4962], ["N", 0.5, 0.3333, 0.4962], ["N", 0.6667, 0.6667, 0.4962], ["N", 0.8333, 1.0, 0.4962], ["N", 0.6667, 0.1667, 0.4962], ["N", 0.8333, 0.5, 0.4962], ["N", 0.0, 0.8333, 0.4962], ["N", 1.0, 0.3333, 0.4962], ["Ga", 0.1667, 0.6667, 0.4525], ["Ga", 0.3333, 1.0, 0.4525], ["Ga", 0.1667, 0.1667, 0.4525], ["Ga", 0.3333, 0.5, 0.4525], ["Ga", 0.5, 0.8333, 0.4525], ["Ga", 0.5, 0.3333, 0.4525], ["Ga", 0.6667, 0.6667, 0.4525], ["Ga", 0.8333, 1.0, 0.4525], ["Ga", 0.6667, 0.1667, 0.4525], ["Ga", 0.8333, 0.5, 0.4525], ["Ga", 0.0, 0.8333, 0.4525], ["Ga", 1.0, 0.3333, 0.4525], ["N", 0.0, 0.5, 0.4383], ["N", 0.1667, 0.8333, 0.4383], ["N", 0.0, 0.0, 0.4383], ["N", 0.1667, 0.3333, 0.4383], ["N", 0.3333, 0.6667, 0.4383], ["N", 0.3333, 0.1667, 0.4383], ["N", 0.5, 0.5, 0.4383], ["N", 0.6667, 0.8333, 0.4383], ["N", 0.5, 0.0, 0.4383], ["N", 0.6667, 0.3333, 0.4383], ["N", 0.8333, 0.6667, 0.4383], ["N", 0.8333, 0.1667, 0.4383], ["Ga", 0.0, 0.5, 0.3945], ["Ga", 0.1667, 0.8333, 0.3945], ["Ga", 0.0, 0.0, 0.3945], ["Ga", 0.1667, 0.3333, 0.3945], ["Ga", 0.3333, 0.6667, 0.3945], ["Ga", 0.3333, 0.1667, 0.3945], ["Ga", 0.5, 0.5, 0.3945], ["Ga", 0.6667, 0.8333, 0.3945], ["Ga", 0.5, 0.0, 0.3945], ["Ga", 0.6667, 0.3333, 0.3945], ["Ga", 0.8333, 0.6667, 0.3945], ["Ga", 0.8333, 0.1667, 0.3945], ["N", 0.1667, 0.6667, 0.3803], ["N", 0.3333, 1.0, 0.3803], ["N", 0.1667, 0.1667, 0.3803], ["N", 0.3333, 0.5, 0.3803], ["N", 0.5, 0.8333, 0.3803], ["N", 0.5, 0.3333, 0.3803], ["N", 0.6667, 0.6667, 0.3803], ["N", 0.8333, 1.0, 0.3803], ["N", 0.6667, 0.1667, 0.3803], ["N", 0.8333, 0.5, 0.3803], ["N", 0.0, 0.8333, 0.3803], ["N", 1.0, 0.3333, 0.3803], ["H", 0.3333, 1.0, 0.3575], ["H", 0.1667, 0.1667, 0.3575], ["H", 0.3333, 0.5, 0.3575], ["H", 0.5, 0.8333, 0.3575], ["H", 0.6667, 0.6667, 0.3575], ["H", 0.6667, 0.1667, 0.3575], ["H", 0.8333, 0.5, 0.3575], ["H", 0.0, 0.8333, 0.3575], ["H", 1.0, 0.3333, 0.3575], ["Ga", 0.9991, 0.4978, 0.0008], ["Ga", 0.1627, 0.8315, 0.9999], ["Ga", 0.9952, 0.9941, 0.9981], ["Ga", 0.1661, 0.3313, 0.0001], ["Ga", 0.332, 0.6648, 0.9998], ["Ga", 0.335, 0.1668, 0.0006], ["Ga", 0.4972, 0.4974, 0.0004], ["Ga", 0.6657, 0.8307, 0.0004], ["Ga", 0.4972, 0.9966, 0.0003], ["Ga", 0.6641, 0.3295, 0.001], ["Ga", 0.8322, 0.6656, 0.0004], ["Ga", 0.8314, 0.1624, 0.0008], ["N", 0.1659, 0.6656, 0.0139], ["N", 0.33, 0.9971, 0.0143], ["N", 0.1646, 0.1641, 0.0136], ["N", 0.3312, 0.4986, 0.0141], ["N", 0.4967, 0.8295, 0.0145], ["N", 0.5001, 0.3336, 0.0149], ["N", 0.6646, 0.6619, 0.0146], ["N", 0.8326, 0.9979, 0.0151], ["N", 0.665, 0.1635, 0.0146], ["N", 0.8326, 0.4982, 0.0141], ["N", 0.9977, 0.8303, 0.0145], ["N", 0.9996, 0.3314, 0.0141], ["Ga", 0.167, 0.6671, 0.0578], ["Ga", 0.3329, 0.9996, 0.0578], ["Ga", 0.1659, 0.1659, 0.0574], ["Ga", 0.3331, 0.5, 0.0579], ["Ga", 0.4998, 0.8329, 0.0579], ["Ga", 0.5, 0.3336, 0.0582], ["Ga", 0.6666, 0.6661, 0.058], ["Ga", 0.8337, 0.9997, 0.058], ["Ga", 0.6665, 0.166, 0.058], ["Ga", 0.8332, 0.5001, 0.0579], ["Ga", 0.9998, 0.8335, 0.0578], ["Ga", 0.0001, 0.3328, 0.0579], ["N", 0.0, 0.5, 0.0723], ["N", 0.1667, 0.8333, 0.0723], ["N", 0.0, 0.0, 0.0723], ["N", 0.1667, 0.3333, 0.0723], ["N", 0.3333, 0.6667, 0.0723], ["N", 0.3333, 0.1667, 0.0723], ["N", 0.5, 0.5, 0.0723], ["N", 0.6667, 0.8333, 0.0723], ["N", 0.5, 0.0, 0.0723], ["N", 0.6667, 0.3333, 0.0723], ["N", 0.8333, 0.6667, 0.0723], ["N", 0.8333, 0.1667, 0.0723], ["Ga", 0.0, 0.5, 0.116], ["Ga", 0.1667, 0.8333, 0.116], ["Ga", 0.0, 0.0, 0.116], ["Ga", 0.1667, 0.3333, 0.116], ["Ga", 0.3333, 0.6667, 0.116], ["Ga", 0.3333, 0.1667, 0.116], ["Ga", 0.5, 0.5, 0.116], ["Ga", 0.6667, 0.8333, 0.116], ["Ga", 0.5, 0.0, 0.116], ["Ga", 0.6667, 0.3333, 0.116], ["Ga", 0.8333, 0.6667, 0.116], ["Ga", 0.8333, 0.1667, 0.116], ["N", 0.1667, 0.6667, 0.1303], ["N", 0.3333, 1.0, 0.1303], ["N", 0.1667, 0.1667, 0.1303], ["N", 0.3333, 0.5, 0.1303], ["N", 0.5, 0.8333, 0.1303], ["N", 0.5, 0.3333, 0.1303], ["N", 0.6667, 0.6667, 0.1303], ["N", 0.8333, 1.0, 0.1303], ["N", 0.6667, 0.1667, 0.1303], ["N", 0.8333, 0.5, 0.1303], ["N", 0.0, 0.8333, 0.1303], ["N", 1.0, 0.3333, 0.1303], ["Ga", 0.1667, 0.6667, 0.174], ["Ga", 0.3333, 1.0, 0.174], ["Ga", 0.1667, 0.1667, 0.174], ["Ga", 0.3333, 0.5, 0.174], ["Ga", 0.5, 0.8333, 0.174], ["Ga", 0.5, 0.3333, 0.174], ["Ga", 0.6667, 0.6667, 0.174], ["Ga", 0.8333, 1.0, 0.174], ["Ga", 0.6667, 0.1667, 0.174], ["Ga", 0.8333, 0.5, 0.174], ["Ga", 0.0, 0.8333, 0.174], ["Ga", 1.0, 0.3333, 0.174], ["N", 0.0, 0.5, 0.1883], ["N", 0.1667, 0.8333, 0.1883], ["N", 0.0, 0.0, 0.1883], ["N", 0.1667, 0.3333, 0.1883], ["N", 0.3333, 0.6667, 0.1883], ["N", 0.3333, 0.1667, 0.1883], ["N", 0.5, 0.5, 0.1883], ["N", 0.6667, 0.8333, 0.1883], ["N", 0.5, 0.0, 0.1883], ["N", 0.6667, 0.3333, 0.1883], ["N", 0.8333, 0.6667, 0.1883], ["N", 0.8333, 0.1667, 0.1883], ["Ga", 0.0, 0.5, 0.232], ["Ga", 0.1667, 0.8333, 0.232], ["Ga", 0.0, 0.0, 0.232], ["Ga", 0.1667, 0.3333, 0.232], ["Ga", 0.3333, 0.6667, 0.232], ["Ga", 0.3333, 0.1667, 0.232], ["Ga", 0.5, 0.5, 0.232], ["Ga", 0.6667, 0.8333, 0.232], ["Ga", 0.5, 0.0, 0.232], ["Ga", 0.6667, 0.3333, 0.232], ["Ga", 0.8333, 0.6667, 0.232], ["Ga", 0.8333, 0.1667, 0.232], ["N", 0.1667, 0.6667, 0.2463], ["N", 0.3333, 1.0, 0.2463], ["N", 0.1667, 0.1667, 0.2463], ["N", 0.3333, 0.5, 0.2463], ["N", 0.5, 0.8333, 0.2463], ["N", 0.5, 0.3333, 0.2463], ["N", 0.6667, 0.6667, 0.2463], ["N", 0.8333, 1.0, 0.2463], ["N", 0.6667, 0.1667, 0.2463], ["N", 0.8333, 0.5, 0.2463], ["N", 0.0, 0.8333, 0.2463], ["N", 1.0, 0.3333, 0.2463], ["H", 0.3333, 1.0, 0.2691], ["H", 0.1667, 0.1667, 0.2691], ["H", 0.3333, 0.5, 0.2691], ["H", 0.5, 0.8333, 0.2691], ["H", 0.6667, 0.6667, 0.2691], ["H", 0.6667, 0.1667, 0.2691], ["H", 0.8333, 0.5, 0.2691], ["H", 0.0, 0.8333, 0.2691], ["H", 1.0, 0.3333, 0.2691], ["O", 0.0059, 0.5065, 0.6684], ["Mg", 0.3298, 0.5058, 0.6903], ["Mg", 0.9923, 0.3215, 0.9371], ["O", 0.3559, 0.043, 0.7835], ["O", 0.8343, 0.1614, 0.9591], ["Mg", 0.8541, 0.8171, 0.8584], ["Hf", 0.3299, 0.0086, 0.6927], ["O", 0.8712, 0.3411, 0.8544], ["O", 0.5049, 0.1522, 0.9079], ["N", 0.991, 0.9862, 0.9563], ["Hf", 0.0447, 0.3386, 0.8692], ["Hf", 0.1273, 0.0771, 0.8753], ["Mg", 0.0005, 0.8339, 0.6893], ["O", 0.2995, 0.8403, 0.9098], ["O", 0.4835, 0.8394, 0.7523], ["Hf", 0.6816, 0.0027, 0.7615], ["Hf", 0.4876, 0.8332, 0.7052], ["O", 0.6744, 0.8384, 0.6686], ["Hf", 0.331, 0.4857, 0.9286], ["O", 0.7771, 0.904, 0.7786], ["Mg", 0.0782, 0.7267, 0.8057], ["N", 0.6821, 0.0105, 0.7162], ["O", 0.9787, 0.2239, 0.8302], ["O", 0.3462, 0.6863, 0.6704], ["O", 0.3218, 0.6576, 0.9569], ["O", 0.4972, 0.1696, 0.7132], ["O", 0.9962, 0.9955, 0.6665], ["O", 0.0177, 0.1673, 0.7153], ["O", 0.0058, 0.6908, 0.715], ["O", 0.3504, 0.5021, 0.7762], ["Hf", 0.3722, 0.862, 0.7886], ["Mg", 0.1596, 0.6735, 0.6913], ["O", 0.6543, 0.5079, 0.7165], ["O", 0.1866, 0.0329, 0.9152], ["O", 0.4936, 0.6607, 0.911], ["O", 0.7057, 0.3234, 0.7973], ["O", 0.8276, 0.6577, 0.958], ["Mg", 0.6217, 0.8318, 0.8841], ["O", 0.4608, 0.835, 0.8675], ["Hf", 0.0025, 0.8418, 0.9247], ["Hf", 0.2078, 0.0516, 0.8086], ["O", 0.1707, 0.8501, 0.6663], ["N", 0.266, 0.8455, 0.8304], ["O", 0.4833, 0.4951, 0.9583], ["Hf", 0.0168, 0.3521, 0.6963], ["O", 0.7122, 0.8701, 0.8426], ["Mg", 0.2122, 0.5559, 0.7587], ["O", 0.0259, 0.8643, 0.8798], ["O", 0.576, 0.0347, 0.7957], ["O", 0.1931, 0.7189, 0.7708], ["Hf", 0.6744, 0.6712, 0.6916], ["Hf", 0.2283, 0.3768, 0.8083], ["O", 0.1763, 0.5161, 0.7167], ["Hf", 0.3698, 0.9592, 0.8699], ["Mg", 0.1328, 0.8248, 0.7441], ["Mg", 0.6532, 0.1459, 0.9356], ["O", 0.8219, 0.3183, 0.9127], ["O", 0.1552, 0.4863, 0.9091], ["Hf", 0.9368, 0.0674, 0.8029], ["O", 0.362, 0.3497, 0.9045], ["Hf", 0.8202, 0.9872, 0.9352], ["O", 0.1745, 0.0137, 0.717], ["N", 0.8019, 0.8231, 0.9071], ["Hf", 0.415, 0.338, 0.8578], ["Mg", 0.6824, 0.2575, 0.8767], ["O", 0.0417, 0.8609, 0.7808], ["Hf", 0.5974, 0.677, 0.8132], ["Mg", 0.6787, 0.1819, 0.6935], ["Mg", 0.7509, 0.4947, 0.8232], ["Mg", 0.1801, 0.1797, 0.7418], ["Hf", 0.8201, 0.4775, 0.933], ["N", 0.3032, 0.1039, 0.8545], ["O", 0.3451, 0.1762, 0.9598], ["O", 0.7418, 0.6543, 0.8349], ["Mg", 0.3419, 0.0134, 0.9372], ["O", 0.5041, 0.6566, 0.7147], ["O", 0.5074, 0.5031, 0.6671], ["O", 0.8444, 0.1693, 0.781], ["O", 0.9364, 0.545, 0.8114], ["Mg", 0.4985, 0.8368, 0.9381], ["O", 0.8438, 0.3394, 0.7131], ["Hf", 0.8451, 0.0117, 0.6945], ["O", 0.5987, 0.3476, 0.8495], ["O", 0.3854, 0.2687, 0.8107], ["Mg", 0.1703, 0.1606, 0.943], ["O", 0.0175, 0.1804, 0.9019], ["O", 0.8431, 0.166, 0.6678], ["O", 0.1539, 0.8203, 0.9578], ["O", 0.9999, 0.4954, 0.9589], ["O", 0.4401, 0.5108, 0.8356], ["O", 0.6596, 0.9878, 0.9122], ["O", 0.8306, 0.6689, 0.6671], ["O", 0.2008, 0.2779, 0.8545], ["Mg", 0.8398, 0.7768, 0.7609], ["Mg", 0.162, 0.1714, 0.6825], ["Hf", 0.9064, 0.3527, 0.8077], ["O", 0.1764, 0.4922, 0.8425], ["Mg", 0.4925, 0.5177, 0.7483], ["N", 0.1666, 0.3449, 0.668], ["O", 0.6648, 0.3255, 0.9598], ["O", 0.6533, 0.623, 0.7757], ["O", 0.6638, 0.4874, 0.9134], ["O", 0.6638, 0.3392, 0.6683], ["Hf", 0.164, 0.6669, 0.9313], ["Hf", 0.5044, 0.3367, 0.6949], ["Hf", 0.6628, 0.6618, 0.9334], ["O", 0.0888, 0.4157, 0.7865], ["O", 0.3098, 0.8435, 0.7153], ["O", 0.3379, 0.1766, 0.6666], ["O", 0.4901, 0.9915, 0.9595], ["O", 0.561, 0.0951, 0.8497], ["N", 0.6648, 0.8231, 0.9592], ["N", 0.1316, 0.167, 0.7859], ["Hf", 0.5272, 0.1889, 0.813], ["O", 0.8323, 0.8321, 0.7162], ["O", 0.9888, 0.6468, 0.9134], ["Mg", 0.591, 0.945, 0.834], ["O", 0.4963, 0.9958, 0.6701], ["Mg", 0.4975, 0.3105, 0.9319], ["Mg", 0.8501, 0.5109, 0.6971], ["Mg", 0.3176, 0.6859, 0.8434], ["O", 0.351, 0.3413, 0.7202], ["O", 0.1714, 0.335, 0.9575], ["O", 0.0172, 0.9915, 0.8347], ["O", 0.4632, 0.7624, 0.8108]]}, "definitions": "The barrier for holes is the channel's valence edge less the insulator's, and that for electrons is the insulator's conduction edge less the channel's. By our own rule, the glass's valence edge passes over one filled level for every 20 anions, which in oxides usually puts it 0.2 to 0.7 eV under the highest, and with nitrogen can put it further. Its conduction edge passes over up to as many empty levels that are spread over fewer than ten atoms.", "run_times": ["r²SCAN and HSE06 on the channel's crystal (4 atoms): 11 s on 16 vCPUs (Intel Xeon).", "melt, quench and vibrations of the glass with PET-MAD, 6 runs (112 atoms): 1,973 to 2,738 s each on 4 vCPUs (AMD EPYC).", "r²SCAN relaxation of the glass in the DFT code, 6 runs (112 atoms): 167 to 360 s each on 16 vCPUs (AMD EPYC, Intel Xeon).", "levels of the glass in the DFT code, once with HSE06 and twice with dielectric-dependent PBE0, 6 runs (112 atoms): 385 to 897 s each on 16 vCPUs (AMD EPYC, Intel Xeon).", "melt and quench of the insulator on the channel with PET-MAD, 10 runs (293 atoms): 694 to 1,931 s each on 16 vCPUs (AMD EPYC, Intel Xeon).", "r²SCAN relaxation of the stack in the DFT code, 10 runs (383 atoms): 465 to 1,426 s each on 16 vCPUs (Intel Xeon)."]}